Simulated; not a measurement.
{"material": "amorphous SiO₂/largely crystalline HfO₂ with an oxide layer of 50% Hg and 50% Zr", "family": "dipole layers between amorphous silica and largely crystalline hafnia", "design": {"dopant": "Zr", "codopant": "Hg", "share": 50}, "added_cations_1e14_per_cm2": {"Hg": 3.63, "Zr": 3.63}, "method": "Learned potentials made this structure. NEP89 quenched the two films, and PET-MAD relaxed them, and then, with every mass set to 25 u, melted the middle of the stack at 5000 K, held it at 3200 K for 4.5 ps, cooled it to 1400 K in 9 ps and then to 100 K, and relaxed it. r²SCAN at 500 eV (PAW, Γ point, dipole correction) then relaxed it for up to 12 steps, towards 0.12 eV/Å. Atoms tagged 0 stayed where the potentials put them, and those tagged 2 moved as one body. The undoped stacks' and crystalline oxides' values were calculated beforehand in the DFT code, with the same PAW files. A threshold shift is the vacuum step of a blank, which is the same stack with a layer of HfO₂, less this stack's.", "check_against_measurements": "This method missed its check: for six elements, differences between mean shifts were 0.32 V off, where 0.25 was allowed and predicting no change gives 0.44. That supports a large change's direction, and not its size. The other quantities are unchecked. No measured shift was compared for Hg. No measured shift was compared for Zr.", "limits": "There is no silicon channel, gate metal or fixed charge, and the layer was put at the interface by hand. The potentials have no explicit long-range electrostatics. PET-MAD's energies favour large dipoles more than r²SCAN's do, so it probably exaggerates differences between layers. The slab's free faces can set its gap. The melt's height is fixed by an assumed volume for each oxide, which the added thickness mostly repeats.", "note": "This is one small glass. Its step scatters from glass to glass by 0.6 to 1.2 V, depending on the layer, so only the mean of many is a prediction. A state's shares are as the DFT code divides it among the atoms, and another division would give other shares.", "zero_of_the_shifts": "The blank only adds HfO₂ to HfO₂, which should shift nothing, yet its vacuum step lies 0.26 ± 0.05 V from that of the stack with no layer, for an unknown cause. So the zero of these shifts is unsure by about that much, and those from the blank were mostly more negative than the measured ones.", "r2SCAN": {"vacuum_step_hafnia_less_silica_eV": -1.046, "slab_gap_eV": 2.847, "highest_filled_state_shares": {"Si": 0.0, "O": 0.94, "Hf": 0.05, "Hg": 0.01, "Zr": 0.0}, "lowest_empty_state_shares": {"Si": 0.01, "O": 0.47, "Hf": 0.02, "Hg": 0.45, "Zr": 0.05}, "threshold_shift_V": 0.084, "largest_force_left_eV_per_angstrom": 0.105, "dopants": {"Hg": {"effective_coordination_number": 2.16, "oxygen_bond_angstrom": 2.058, "share_of_its_oxygens_on_Si": 0.25, "share_of_its_oxygens_on_Hf": 0.62}, "Zr": {"effective_coordination_number": 5.01, "oxygen_bond_angstrom": 2.067, "share_of_its_oxygens_on_Si": 0.22, "share_of_its_oxygens_on_Hf": 0.67}}, "Si_O_Si_bridges": 43, "oxygens_on_one_Si": 10, "O_O_bonds": 0}, "structure_from_the_learned_potentials": {"cell_angstrom": [10.5, 10.5, 29.0], "elements": "Si O Si O O Si Si O Si O O O O Si O Si O O O O Si O Si O O Si Si Si O O O O Si O O Si O O O Si O O O Si O Si O O O O O O O Si Si O O O O O O O Si Si Si O Si O O Si O O Hf Hf Hf Hf Hf O O O Hf Hf O Hf Hf O O O O O O Hf O O O O O O Hf Hf O Hf O O O O O O Hf O O O Hf O Hf O Hf Hf O O O O O Hf O Hf O O O O O Hf Hf O Hf Hf O O O O O O O O O O Hg Zr Hg Hg O Zr O O Zr O O Zr O O O O Hg O", "tags": "11110010100100000000010111100001010100101010001010110011000111111111001122212222211122112112121211111212111212122212112122121212122112212111212211111111111111111111", "positions_angstrom": [[7.937, 5.221, 8.733], [9.466, 2.654, 11.55], [1.563, 0.018, 12.102], [8.859, 9.738, 18.066], [0.617, 8.298, 5.762], [5.634, 7.336, 8.442], [8.423, 3.891, 11.59], [6.863, 6.361, 8.892], [10.414, 5.062, 13.508], [8.092, 10.269, 7.838], [0.619, 5.64, 5.897], [4.971, 7.672, 9.891], [3.835, 1.949, 5.271], [0.667, 4.243, 6.727], [4.625, 6.351, 7.616], [8.202, 0.136, 6.243], [4.425, 3.103, 7.513], [7.179, 9.641, 5.431], [0.771, 4.534, 8.326], [8.822, 2.155, 8.472], [4.677, 1.736, 8.351], [8.17, 4.449, 10.117], [8.435, 2.931, 7.105], [9.9, 8.713, 9.898], [5.373, 4.789, 13.817], [5.557, 4.156, 12.358], [3.258, 2.537, 11.079], [1.352, 7.004, 6.357], [7.817, 1.752, 6.12], [5.42, 7.312, 5.27], [9.778, 3.491, 6.405], [1.723, 9.672, 10.68], [3.579, 0.453, 5.914], [9.148, 5.015, 12.494], [2.006, 3.444, 6.295], [4.686, 6.79, 11.254], [9.753, 10.49, 5.763], [1.272, 7.04, 7.991], [3.109, 6.399, 11.343], [5.799, 8.831, 5.836], [5.159, 7.617, 12.551], [2.869, 7.014, 5.809], [2.332, 1.47, 11.906], [7.788, 0.97, 8.886], [6.238, 1.427, 8.675], [0.658, 9.84, 6.259], [9.296, 6.073, 8.44], [2.009, 0.063, 5.704], [0.723, 5.988, 10.424], [0.725, 9.852, 7.868], [8.15, 0.638, 10.461], [10.391, 0.316, 12.231], [3.978, 0.544, 7.492], [3.627, 3.347, 6.117], [1.939, 5.296, 11.271], [2.065, 9.842, 13.48], [5.976, 8.555, 7.429], [4.214, 4.76, 5.518], [7.401, 4.099, 7.628], [4.903, 2.408, 15.191], [3.154, 5.18, 16.233], [3.897, 1.847, 9.77], [3.61, 6.749, 16.528], [0.362, 6.0, 8.854], [9.632, 1.151, 11.022], [7.015, 3.441, 12.225], [0.538, 9.82, 9.501], [5.467, 5.345, 11.237], [4.566, 9.791, 5.353], [4.319, 6.324, 6.013], [0.12, 0.889, 9.774], [4.43, 3.007, 12.102], [6.871, 4.518, 22.198], [9.459, 2.764, 23.297], [4.208, 9.767, 23.29], [7.989, 1.048, 18.35], [9.461, 9.764, 23.294], [8.312, 1.018, 23.722], [5.462, 6.265, 21.714], [2.74, 6.267, 21.909], [1.625, 4.518, 22.201], [2.795, 4.525, 18.398], [10.376, 6.494, 14.24], [0.165, 6.334, 19.613], [9.458, 6.263, 23.296], [5.502, 4.52, 23.673], [6.316, 8.102, 19.857], [1.778, 2.729, 18.181], [0.252, 8.02, 23.663], [2.678, 7.953, 16.04], [9.244, 7.79, 19.549], [1.625, 8.018, 22.193], [6.793, 6.192, 18.166], [8.31, 4.518, 23.725], [1.067, 9.964, 17.765], [0.251, 4.513, 23.671], [9.224, 6.84, 17.03], [1.392, 0.913, 20.043], [1.79, 9.705, 15.527], [9.214, 7.774, 15.207], [3.557, 9.428, 18.97], [6.874, 8.012, 22.195], [7.595, 1.128, 16.114], [2.738, 2.77, 21.913], [6.703, 1.012, 20.076], [9.453, 1.022, 19.772], [6.769, 2.699, 18.217], [0.213, 2.76, 21.715], [2.619, 0.602, 18.382], [7.992, 6.263, 21.903], [4.096, 4.593, 19.969], [5.459, 2.776, 21.714], [6.875, 1.017, 22.195], [2.738, 9.768, 21.902], [10.466, 9.653, 19.48], [5.501, 1.019, 23.662], [7.839, 7.963, 18.006], [5.268, 9.952, 19.624], [8.312, 8.01, 23.722], [9.463, 4.652, 19.404], [7.987, 2.769, 21.908], [3.061, 8.021, 23.72], [10.373, 9.283, 15.318], [4.208, 2.769, 23.299], [7.167, 4.454, 16.203], [1.622, 1.017, 22.195], [1.243, 8.031, 20.08], [3.061, 1.016, 23.721], [4.176, 1.302, 19.532], [0.21, 9.768, 21.709], [5.502, 8.018, 23.666], [5.315, 2.913, 19.582], [0.15, 2.744, 19.504], [3.061, 4.521, 23.73], [4.21, 6.268, 23.299], [5.395, 6.195, 19.592], [5.461, 9.763, 21.706], [6.185, 10.23, 17.82], [3.941, 6.557, 18.162], [3.456, 0.322, 16.478], [0.217, 6.263, 21.716], [6.676, 4.548, 20.026], [0.252, 1.012, 23.669], [7.984, 9.765, 21.913], [8.003, 7.972, 13.451], [1.331, 4.941, 12.728], [2.816, 2.263, 14.887], [6.035, 7.966, 14.309], [8.988, 8.314, 11.664], [0.417, 4.874, 16.346], [5.038, 6.758, 15.701], [7.887, 4.36, 18.106], [7.364, 8.248, 15.971], [10.325, 3.903, 14.66], [5.605, 0.595, 15.999], [1.423, 4.503, 20.09], [4.512, 3.6, 17.716], [5.284, 4.38, 15.788], [5.451, 9.8, 14.575], [2.439, 3.878, 10.655], [1.08, 1.249, 15.293], [1.232, 5.86, 17.924], [9.534, 1.457, 15.461], [9.308, 2.68, 17.87]]}, "structure_after_r2SCAN": {"cell_angstrom": [10.5, 10.5, 29.0], "elements": "Si O Si O O Si Si O Si O O O O Si O Si O O O O Si O Si O O Si Si Si O O O O Si O O Si O O O Si O O O Si O Si O O O O O O O Si Si O O O O O O O Si Si Si O Si O O Si O O Hf Hf Hf Hf Hf O O O Hf Hf O Hf Hf O O O O O O Hf O O O O O O Hf Hf O Hf O O O O O O Hf O O O Hf O Hf O Hf Hf O O O O O Hf O Hf O O O O O Hf Hf O Hf Hf O O O O O O O O O O Hg Zr Hg Hg O Zr O O Zr O O Zr O O O O Hg O", "tags": "11110010100100000000010111100001010100101010001010110011000111111111001122212222211122112112121211111212111212122212112122121212122112212111212211111111111111111111", "positions_angstrom": [[7.935, 5.226, 8.715], [9.39, 2.677, 11.589], [1.589, 0.162, 12.009], [8.936, 10.315, 17.796], [0.617, 8.298, 5.762], [5.634, 7.336, 8.442], [8.404, 3.962, 11.577], [6.863, 6.361, 8.892], [10.414, 5.284, 13.397], [8.092, 10.269, 7.838], [0.619, 5.64, 5.897], [4.952, 7.771, 9.835], [3.835, 1.949, 5.271], [0.667, 4.243, 6.727], [4.625, 6.351, 7.616], [8.202, 0.136, 6.243], [4.425, 3.103, 7.513], [7.179, 9.641, 5.431], [0.771, 4.534, 8.326], [8.822, 2.155, 8.472], [4.677, 1.736, 8.351], [8.164, 4.427, 10.077], [8.435, 2.931, 7.105], [9.944, 8.743, 9.835], [5.216, 5.089, 13.625], [5.508, 4.317, 12.263], [3.25, 2.666, 11.006], [1.352, 7.004, 6.357], [7.817, 1.752, 6.12], [5.42, 7.312, 5.27], [9.778, 3.491, 6.405], [1.76, 9.788, 10.609], [3.579, 0.453, 5.914], [9.165, 5.132, 12.379], [2.006, 3.444, 6.295], [4.679, 6.914, 11.206], [9.753, 10.49, 5.763], [1.272, 7.04, 7.991], [3.098, 6.553, 11.338], [5.799, 8.831, 5.836], [5.22, 7.786, 12.436], [2.869, 7.014, 5.809], [2.254, 1.654, 11.79], [7.788, 0.97, 8.886], [6.238, 1.427, 8.675], [0.658, 9.84, 6.259], [9.29, 6.076, 8.416], [2.009, 0.063, 5.704], [0.714, 6.058, 10.399], [0.725, 9.852, 7.868], [8.146, 0.646, 10.46], [10.41, 0.369, 12.181], [3.978, 0.544, 7.492], [3.627, 3.347, 6.117], [1.962, 5.42, 11.234], [2.17, 10.02, 13.347], [5.976, 8.555, 7.429], [4.214, 4.76, 5.518], [7.401, 4.099, 7.628], [4.974, 2.847, 15.01], [3.217, 5.652, 15.979], [3.893, 1.894, 9.752], [3.676, 7.21, 16.27], [0.352, 6.008, 8.837], [9.615, 1.2, 11.007], [6.98, 3.617, 12.245], [0.549, 9.885, 9.479], [5.424, 5.451, 11.092], [4.566, 9.791, 5.353], [4.319, 6.324, 6.013], [0.092, 0.949, 9.743], [4.424, 3.117, 12.039], [6.957, 5.124, 21.879], [9.544, 3.371, 22.978], [4.294, 10.374, 22.97], [8.084, 1.654, 18.029], [9.546, 10.371, 22.975], [8.397, 1.625, 23.403], [5.548, 6.872, 21.395], [2.826, 6.873, 21.59], [1.71, 5.124, 21.882], [2.874, 5.078, 18.151], [10.377, 6.768, 14.009], [0.215, 6.935, 19.277], [9.543, 6.87, 22.977], [5.588, 5.127, 23.354], [6.413, 8.692, 19.545], [1.849, 3.29, 17.869], [0.338, 8.626, 23.344], [2.762, 8.417, 15.808], [9.295, 8.402, 19.316], [1.71, 8.624, 21.874], [6.81, 6.776, 17.867], [8.396, 5.124, 23.406], [1.139, 10.542, 17.478], [0.337, 5.12, 23.352], [9.248, 7.219, 16.948], [1.472, 1.499, 19.73], [1.828, 10.118, 15.365], [9.275, 8.056, 15.073], [3.63, 10.0, 18.703], [6.959, 8.619, 21.876], [7.695, 1.611, 15.816], [2.823, 3.376, 21.594], [6.784, 1.634, 19.745], [9.525, 1.629, 19.468], [6.884, 3.324, 17.857], [0.299, 3.366, 21.396], [2.714, 1.177, 18.091], [8.078, 6.87, 21.584], [4.199, 5.145, 19.696], [5.544, 3.382, 21.394], [6.96, 1.624, 21.876], [2.823, 10.375, 21.582], [10.533, 10.244, 19.197], [5.586, 1.626, 23.343], [7.856, 8.569, 17.824], [5.338, 10.55, 19.323], [8.397, 8.617, 23.403], [9.545, 5.219, 19.139], [8.073, 3.376, 21.589], [3.147, 8.628, 23.401], [10.441, 9.55, 15.139], [4.294, 3.376, 22.98], [7.261, 5.078, 15.865], [1.708, 1.624, 21.876], [1.312, 8.617, 19.75], [3.147, 1.622, 23.401], [4.273, 1.886, 19.21], [0.296, 10.375, 21.39], [5.588, 8.624, 23.347], [5.454, 3.48, 19.269], [0.219, 3.33, 19.192], [3.146, 5.127, 23.411], [4.295, 6.874, 22.98], [5.454, 6.757, 19.307], [5.546, 10.37, 21.387], [6.286, 10.74, 17.533], [3.996, 7.08, 17.897], [3.535, 0.798, 16.206], [0.303, 6.869, 21.397], [6.777, 5.137, 19.707], [0.337, 1.619, 23.35], [8.07, 10.371, 21.594], [8.047, 8.166, 13.324], [1.352, 5.039, 12.682], [2.909, 2.657, 14.626], [6.117, 8.376, 14.115], [9.024, 8.385, 11.569], [0.526, 5.271, 16.175], [5.118, 7.191, 15.475], [8.005, 5.017, 17.772], [7.459, 8.719, 15.775], [10.292, 4.218, 14.616], [5.717, 1.044, 15.685], [1.504, 5.098, 19.778], [4.574, 4.117, 17.462], [5.352, 4.841, 15.599], [5.561, 10.233, 14.275], [2.495, 4.037, 10.573], [1.158, 1.621, 14.872], [1.34, 6.439, 17.624], [9.633, 1.838, 15.162], [9.408, 3.268, 17.549]]}, "run_times": ["melt and quench of 2 cells with the learned potential PET-MAD, 64 runs (164 atoms): 2,432 to 6,068 s each on 4 vCPUs (AMD EPYC, Intel Xeon).", "r²SCAN relaxation, 117 runs (164 atoms): 139 to 2,108 s each on 16 vCPUs (AMD EPYC, Intel Xeon).", "HSE06 single point, 2 runs (164 atoms): 415 to 482 s each on 16 vCPUs (AMD EPYC)."]}